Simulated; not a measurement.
{"formula": "Ba2SrZn9", "space_group": "R-3m", "property": "optical response and colour of a metal", "method": {"name": "r²SCAN", "program": "dft", "known_error": "In our tests on 21 metals, its reflectance near 633 nm missed the measured one by 4 percentage points in the median, but by 19 to 28 in copper, TiN and AuAl₂, and in an earlier test by 38 in VN."}, "notes": ["The spectrum is that of independent particles, without local fields or spin–orbit coupling. The free electrons' damping isn't calculated, but taken as 0.1 eV. The transitions between bands are smeared by 0.1 eV, and their lifetimes, which would smooth peaks and dips, are left out.", "A reflectance is a flat surface's at normal incidence, and the colour is that of its mirror reflection in daylight. They and ε are means over polarisations. The film is free-standing and has that mean ε, and the sunlight is AM1.5G. The sphere is far smaller than the wavelength, and a value for a range is a mean over photon energy. The dip is the lowest clear local minimum from 390 to 750 nm, and its place is only rough.", "The lowest plasmon is taken as the first energy at which ε₁ rises through zero with an ε₂ under 2, or under 5 if that zero is sharp. The strongest peak of energy loss can lie far higher. Over 8 eV ε₁ often grazes zero, so the plasmon can be many eV wide, and another zero could have counted. Its energy hasn't been tested against measurement."], "caution": "The crystal's structure or ground state is in some doubt; see the notes after the results.", "structure": {"cell": {"a": 6.316, "c": 23.334}, "sites": [["Ba", "6c", 0, 0, 0.1547], ["Sr", "3a", 0, 0, 0], ["Zn", "3b", 0, 0, 0.5], ["Zn", "6c", 0, 0, 0.3094], ["Zn", "18h", 0.1994, 0.8006, 0.2622]], "relaxed_in": "r²SCAN", "starting_structure": "a calculated one from the Alexandria database"}, "values": {"unscreened_plasma_energy_of_free_electrons_eV": 4.37, "polarisation_of_plasmon_and_onset": "none, as they are those of the mean ε", "lowest_plasmon_eV": 10.23, "interband_onset_eV": null, "reflectance_percent": {"450 nm": 60, "550 nm": 57, "633 nm": 56, "650 nm": 56}, "permittivity_at_633_nm": {"ε1": -3.5, "ε2": 18}, "dip_in_reflectance": {"wavelength_nm": 630, "reflectance_percent": 56}, "interband_ε2": {"0.5 eV": 72, "0.75 eV": 41, "1 eV": 28, "1.25 eV": 23, "1.5 eV": 21, "2 eV": 18, "3 eV": 12, "5 eV": 3.6}, "plasmonic_quality_−ε1/ε2_at_633_nm": 0.19, "colour_CIELAB": {"L*": 80, "a*": 1, "b*": -2, "C*": 2}, "sunlight_absorbed_by_an_opaque_piece_percent": 36, "daylight_through_a_10_nm_film_percent": 24, "width_of_hyperbolic_range_eV": 0.0, "absorption_of_a_small_sphere_in_water_um2_per_um3": {"400 to 700 nm": 17, "700 to 1350 nm": 5.9}, "mean_interband_ε2_from_800_to_2500_nm": 33}, "ground_state": {"method": "r²SCAN", "program": "dft", "energy_above_hull_meV_per_atom": 64, "magnetic_order": "none"}, "notes_on_the_results": {"notes": ["With the transitions between bands, the lowest plasmon lies at 10.23 eV, where the mean ε₁ rises through zero and ε₂, with the free electrons' part, is 0.59.", "The mean ε₂ of the transitions between bands is already over 1 at 0.3 eV, the lowest energy that is looked at, so no onset is given. A clear window, in which it stays under 1 just above the plasmon, is looked for only where the plasmon lies under 5 eV.", "At 633 nm, depending on the polarisation, it reflects 54% across c and 60% along c, a contrast of 5 points by the unrounded values.", "The absorption of a small sphere of it in water has no strong, clear peak between 0.5 and 5 eV, but rises to 145 μm² per μm³ by 5 eV. The sphere's plasmon needs ε₁ near −3.5 and a small ε₂.", "The remaining notes are on the crystal's structure and ground state.", "The crystal's relaxation moved far from the starting structure."]}, "run_times": {"this_property": ["r²SCAN single point with independent-particle optics (12 atoms, 245 k-points, 164 bands, k·p interpolation between the k-points): 2.1 min on 4 vCPUs (Intel Xeon)."]}}